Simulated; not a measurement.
{"material": "amorphous Y₀.₈Zn₀.₂O₁.₄ on GaN", "family": "amorphous insulators on GaN and silicon carbide", "design": {"channel": "GaN", "host": "Y", "guest": "Zn", "share": 0.2, "nitrogen": 0}, "what": "one periodic stack of amorphous Y₀.₈Zn₀.₂O₁.₄ and GaN(0001), with two interfaces", "formula": "Ga120Y36Zn9H18N120O72", "method": "Quenched from the melt with the learned potential PET-MAD, and partly relaxed in r²SCAN with the channel's inner planes held. The barriers use this stack's line-up, HSE06 edges for the channel, and dielectric-dependent PBE0 edges for the vibrating glass. The channel is two mirrored halves, whose backs are capped with hydrogen and face each other across a gap.", "check_against_measurements": {"summary": "Barriers for holes were compared with 18 photoemission values from three groups, mostly of simple oxides on GaN. A change of insulator within one group's values was 0.63 eV off, against 1.03 eV for predicting no change, but among the metal oxides alone it was hardly better than predicting no change. Barriers for electrons failed the same check (1.6 eV off, no better than no change), and oxynitrides, the interface's own dipole and the other properties are unchecked.", "properties": {"barrier for holes": {"bar": "missed, with an error in a change of 0.63 eV, where 0.5 was allowed and predicting no change gives 1.03", "least_change_taken_as_resolved": "0.65 eV"}}, "failed": {"barrier for electrons": "an error in a change of 1.63 eV, against a bar of 0.50 and 1.60 for predicting no change"}}, "known_limit": "Against 12 measured cases on GaN and SiC, ten of this method's conduction edges were within about 0.8 eV, as often high as low. MgO's was about 3 eV too low, and that of an oxide of Al and Ti 1.5 eV too high. So a change in the barrier for electrons between insulators was no better than predicting none.", "caveats": ["By our own rule, a cell is partly crystallised if its cations' strongest Bragg peak is over half a perfect crystal's. Glassy ones have 0.15 to 0.4 of it, and some lie between.", "The hybrid's gaps of these glasses can miss those of real films by about 2 eV either way. Silica's is 9.9 eV against a measured 8.9 (Afanas'ev and Stesmans, 2000), and MgO's barriers on GaN are 2.3 eV for holes and 0.1 for electrons, against a measured 1.2 and 2.8 (Supardan and colleagues, 2019)."], "quench_ps": 13.8, "partly_crystallised": false, "strongest_bragg_peak_of_the_cations": 0.268, "barriers_ev": {"electrons": 2.179, "holes": -0.006}, "r2scan_gap_at_one_k_point_ev": 1.05, "largest_force_left_ev_angstrom": 0.131, "structure_from_learned_potential": {"lattice_angstrom": [[9.567, 5.524, 0.0], [-9.567, 5.524, 0.0], [0.0, 0.0, 47.456]], "sites_fractional": [["Ga", 0.0002, 0.5044, 0.59], ["Ga", 0.167, 0.8361, 0.5911], ["Ga", 0.9928, 0.9916, 0.5947], ["Ga", 0.1616, 0.3305, 0.5843], ["Ga", 0.327, 0.6663, 0.5927], ["Ga", 0.3315, 0.1676, 0.5937], ["Ga", 0.5012, 0.5052, 0.5839], ["Ga", 0.6681, 0.8404, 0.5927], ["Ga", 0.5005, 0.0004, 0.5844], ["Ga", 0.6717, 0.3355, 0.5911], ["Ga", 0.834, 0.6644, 0.5936], ["Ga", 0.8315, 0.1658, 0.5922], ["N", 0.1679, 0.6708, 0.577], ["N", 0.336, 0.0071, 0.5776], ["N", 0.1634, 0.1625, 0.5794], ["N", 0.3304, 0.4992, 0.5773], ["N", 0.4959, 0.8304, 0.5776], ["N", 0.4988, 0.3346, 0.5788], ["N", 0.6679, 0.6721, 0.5784], ["N", 0.8356, 0.0021, 0.5779], ["N", 0.6667, 0.1673, 0.5767], ["N", 0.832, 0.5004, 0.5766], ["N", 0.9981, 0.8329, 0.5779], ["N", 0.9974, 0.3326, 0.5768], ["Ga", 0.1668, 0.6676, 0.5364], ["Ga", 0.332, 0.0002, 0.5359], ["Ga", 0.1654, 0.1632, 0.5366], ["Ga", 0.3326, 0.5013, 0.5349], ["Ga", 0.4999, 0.8315, 0.5361], ["Ga", 0.5, 0.3314, 0.5362], ["Ga", 0.6703, 0.6702, 0.5363], ["Ga", 0.8346, 0.0006, 0.5372], ["Ga", 0.6684, 0.168, 0.5356], ["Ga", 0.8335, 0.5011, 0.5363], ["Ga", 0.9993, 0.8332, 0.5372], ["Ga", 0.9976, 0.3331, 0.5356], ["N", 0.0, 0.5, 0.523], ["N", 0.1667, 0.8333, 0.523], ["N", 0.0, 0.0, 0.523], ["N", 0.1667, 0.3333, 0.523], ["N", 0.3333, 0.6667, 0.523], ["N", 0.3333, 0.1667, 0.523], ["N", 0.5, 0.5, 0.523], ["N", 0.6667, 0.8333, 0.523], ["N", 0.5, 0.0, 0.523], ["N", 0.6667, 0.3333, 0.523], ["N", 0.8333, 0.6667, 0.523], ["N", 0.8333, 0.1667, 0.523], ["Ga", 0.0, 0.5, 0.4818], ["Ga", 0.1667, 0.8333, 0.4818], ["Ga", 0.0, 0.0, 0.4818], ["Ga", 0.1667, 0.3333, 0.4818], ["Ga", 0.3333, 0.6667, 0.4818], ["Ga", 0.3333, 0.1667, 0.4818], ["Ga", 0.5, 0.5, 0.4818], ["Ga", 0.6667, 0.8333, 0.4818], ["Ga", 0.5, 0.0, 0.4818], ["Ga", 0.6667, 0.3333, 0.4818], ["Ga", 0.8333, 0.6667, 0.4818], ["Ga", 0.8333, 0.1667, 0.4818], ["N", 0.1667, 0.6667, 0.4683], ["N", 0.3333, 1.0, 0.4683], ["N", 0.1667, 0.1667, 0.4683], ["N", 0.3333, 0.5, 0.4683], ["N", 0.5, 0.8333, 0.4683], ["N", 0.5, 0.3333, 0.4683], ["N", 0.6667, 0.6667, 0.4683], ["N", 0.8333, 1.0, 0.4683], ["N", 0.6667, 0.1667, 0.4683], ["N", 0.8333, 0.5, 0.4683], ["N", 0.0, 0.8333, 0.4683], ["N", 1.0, 0.3333, 0.4683], ["Ga", 0.1667, 0.6667, 0.427], ["Ga", 0.3333, 1.0, 0.427], ["Ga", 0.1667, 0.1667, 0.427], ["Ga", 0.3333, 0.5, 0.427], ["Ga", 0.5, 0.8333, 0.427], ["Ga", 0.5, 0.3333, 0.427], ["Ga", 0.6667, 0.6667, 0.427], ["Ga", 0.8333, 1.0, 0.427], ["Ga", 0.6667, 0.1667, 0.427], ["Ga", 0.8333, 0.5, 0.427], ["Ga", 0.0, 0.8333, 0.427], ["Ga", 1.0, 0.3333, 0.427], ["N", 0.0, 0.5, 0.4136], ["N", 0.1667, 0.8333, 0.4136], ["N", 0.0, 0.0, 0.4136], ["N", 0.1667, 0.3333, 0.4136], ["N", 0.3333, 0.6667, 0.4136], ["N", 0.3333, 0.1667, 0.4136], ["N", 0.5, 0.5, 0.4136], ["N", 0.6667, 0.8333, 0.4136], ["N", 0.5, 0.0, 0.4136], ["N", 0.6667, 0.3333, 0.4136], ["N", 0.8333, 0.6667, 0.4136], ["N", 0.8333, 0.1667, 0.4136], ["Ga", 0.0, 0.5, 0.3723], ["Ga", 0.1667, 0.8333, 0.3723], ["Ga", 0.0, 0.0, 0.3723], ["Ga", 0.1667, 0.3333, 0.3723], ["Ga", 0.3333, 0.6667, 0.3723], ["Ga", 0.3333, 0.1667, 0.3723], ["Ga", 0.5, 0.5, 0.3723], ["Ga", 0.6667, 0.8333, 0.3723], ["Ga", 0.5, 0.0, 0.3723], ["Ga", 0.6667, 0.3333, 0.3723], ["Ga", 0.8333, 0.6667, 0.3723], ["Ga", 0.8333, 0.1667, 0.3723], ["N", 0.1667, 0.6667, 0.3588], ["N", 0.3333, 1.0, 0.3588], ["N", 0.1667, 0.1667, 0.3588], ["N", 0.3333, 0.5, 0.3588], ["N", 0.5, 0.8333, 0.3588], ["N", 0.5, 0.3333, 0.3588], ["N", 0.6667, 0.6667, 0.3588], ["N", 0.8333, 1.0, 0.3588], ["N", 0.6667, 0.1667, 0.3588], ["N", 0.8333, 0.5, 0.3588], ["N", 0.0, 0.8333, 0.3588], ["N", 1.0, 0.3333, 0.3588], ["H", 0.3333, 1.0, 0.3373], ["H", 0.1667, 0.1667, 0.3373], ["H", 0.3333, 0.5, 0.3373], ["H", 0.5, 0.8333, 0.3373], ["H", 0.6667, 0.6667, 0.3373], ["H", 0.6667, 0.1667, 0.3373], ["H", 0.8333, 0.5, 0.3373], ["H", 0.0, 0.8333, 0.3373], ["H", 1.0, 0.3333, 0.3373], ["Ga", 0.0023, 0.5062, 0.9976], ["Ga", 0.1755, 0.8317, 0.9994], ["Ga", 0.0026, 0.9969, 0.9996], ["Ga", 0.1566, 0.3288, 0.9967], ["Ga", 0.3363, 0.6634, 0.9967], ["Ga", 0.3355, 0.1679, 0.9973], ["Ga", 0.4923, 0.4915, 0.9988], ["Ga", 0.6715, 0.8332, 0.0007], ["Ga", 0.499, 0.9984, 0.0068], ["Ga", 0.6713, 0.332, 0.998], ["Ga", 0.8325, 0.6657, 0.0073], ["Ga", 0.8313, 0.1592, 0.0009], ["N", 0.1713, 0.6642, 0.0128], ["N", 0.3342, 0.0031, 0.0142], ["N", 0.1682, 0.167, 0.012], ["N", 0.3278, 0.4947, 0.0122], ["N", 0.501, 0.8309, 0.013], ["N", 0.5035, 0.3309, 0.0124], ["N", 0.6616, 0.6599, 0.0139], ["N", 0.8377, 0.9969, 0.0147], ["N", 0.6664, 0.1658, 0.014], ["N", 0.834, 0.4987, 0.0134], ["N", 0.0049, 0.8301, 0.0135], ["N", 0.994, 0.3344, 0.0127], ["Ga", 0.1674, 0.6657, 0.0539], ["Ga", 0.3321, 0.0012, 0.0554], ["Ga", 0.1676, 0.168, 0.0536], ["Ga", 0.3317, 0.4988, 0.0536], ["Ga", 0.4992, 0.8308, 0.0551], ["Ga", 0.5003, 0.3328, 0.0537], ["Ga", 0.6641, 0.6651, 0.0555], ["Ga", 0.8345, 0.0, 0.0551], ["Ga", 0.6682, 0.1683, 0.0554], ["Ga", 0.8339, 0.4978, 0.0551], ["Ga", 0.0024, 0.8349, 0.0553], ["Ga", 0.0004, 0.3342, 0.0539], ["N", 0.0, 0.5, 0.0682], ["N", 0.1667, 0.8333, 0.0682], ["N", 0.0, 0.0, 0.0682], ["N", 0.1667, 0.3333, 0.0682], ["N", 0.3333, 0.6667, 0.0682], ["N", 0.3333, 0.1667, 0.0682], ["N", 0.5, 0.5, 0.0682], ["N", 0.6667, 0.8333, 0.0682], ["N", 0.5, 0.0, 0.0682], ["N", 0.6667, 0.3333, 0.0682], ["N", 0.8333, 0.6667, 0.0682], ["N", 0.8333, 0.1667, 0.0682], ["Ga", 0.0, 0.5, 0.1095], ["Ga", 0.1667, 0.8333, 0.1095], ["Ga", 0.0, 0.0, 0.1095], ["Ga", 0.1667, 0.3333, 0.1095], ["Ga", 0.3333, 0.6667, 0.1095], ["Ga", 0.3333, 0.1667, 0.1095], ["Ga", 0.5, 0.5, 0.1095], ["Ga", 0.6667, 0.8333, 0.1095], ["Ga", 0.5, 0.0, 0.1095], ["Ga", 0.6667, 0.3333, 0.1095], ["Ga", 0.8333, 0.6667, 0.1095], ["Ga", 0.8333, 0.1667, 0.1095], ["N", 0.1667, 0.6667, 0.1229], ["N", 0.3333, 1.0, 0.1229], ["N", 0.1667, 0.1667, 0.1229], ["N", 0.3333, 0.5, 0.1229], ["N", 0.5, 0.8333, 0.1229], ["N", 0.5, 0.3333, 0.1229], ["N", 0.6667, 0.6667, 0.1229], ["N", 0.8333, 1.0, 0.1229], ["N", 0.6667, 0.1667, 0.1229], ["N", 0.8333, 0.5, 0.1229], ["N", 0.0, 0.8333, 0.1229], ["N", 1.0, 0.3333, 0.1229], ["Ga", 0.1667, 0.6667, 0.1642], ["Ga", 0.3333, 1.0, 0.1642], ["Ga", 0.1667, 0.1667, 0.1642], ["Ga", 0.3333, 0.5, 0.1642], ["Ga", 0.5, 0.8333, 0.1642], ["Ga", 0.5, 0.3333, 0.1642], ["Ga", 0.6667, 0.6667, 0.1642], ["Ga", 0.8333, 1.0, 0.1642], ["Ga", 0.6667, 0.1667, 0.1642], ["Ga", 0.8333, 0.5, 0.1642], ["Ga", 0.0, 0.8333, 0.1642], ["Ga", 1.0, 0.3333, 0.1642], ["N", 0.0, 0.5, 0.1777], ["N", 0.1667, 0.8333, 0.1777], ["N", 0.0, 0.0, 0.1777], ["N", 0.1667, 0.3333, 0.1777], ["N", 0.3333, 0.6667, 0.1777], ["N", 0.3333, 0.1667, 0.1777], ["N", 0.5, 0.5, 0.1777], ["N", 0.6667, 0.8333, 0.1777], ["N", 0.5, 0.0, 0.1777], ["N", 0.6667, 0.3333, 0.1777], ["N", 0.8333, 0.6667, 0.1777], ["N", 0.8333, 0.1667, 0.1777], ["Ga", 0.0, 0.5, 0.2189], ["Ga", 0.1667, 0.8333, 0.2189], ["Ga", 0.0, 0.0, 0.2189], ["Ga", 0.1667, 0.3333, 0.2189], ["Ga", 0.3333, 0.6667, 0.2189], ["Ga", 0.3333, 0.1667, 0.2189], ["Ga", 0.5, 0.5, 0.2189], ["Ga", 0.6667, 0.8333, 0.2189], ["Ga", 0.5, 0.0, 0.2189], ["Ga", 0.6667, 0.3333, 0.2189], ["Ga", 0.8333, 0.6667, 0.2189], ["Ga", 0.8333, 0.1667, 0.2189], ["N", 0.1667, 0.6667, 0.2324], ["N", 0.3333, 1.0, 0.2324], ["N", 0.1667, 0.1667, 0.2324], ["N", 0.3333, 0.5, 0.2324], ["N", 0.5, 0.8333, 0.2324], ["N", 0.5, 0.3333, 0.2324], ["N", 0.6667, 0.6667, 0.2324], ["N", 0.8333, 1.0, 0.2324], ["N", 0.6667, 0.1667, 0.2324], ["N", 0.8333, 0.5, 0.2324], ["N", 0.0, 0.8333, 0.2324], ["N", 1.0, 0.3333, 0.2324], ["H", 0.3333, 1.0, 0.2539], ["H", 0.1667, 0.1667, 0.2539], ["H", 0.3333, 0.5, 0.2539], ["H", 0.5, 0.8333, 0.2539], ["H", 0.6667, 0.6667, 0.2539], ["H", 0.6667, 0.1667, 0.2539], ["H", 0.8333, 0.5, 0.2539], ["H", 0.0, 0.8333, 0.2539], ["H", 1.0, 0.3333, 0.2539], ["O", 0.1882, 0.8714, 0.6281], ["Y", 0.3123, 0.8492, 0.7075], ["O", 0.4512, 0.3044, 0.8916], ["O", 0.1596, 0.3149, 0.8706], ["O", 0.1173, 0.7691, 0.7383], ["O", 0.4275, 0.0722, 0.7255], ["O", 0.8552, 0.636, 0.8679], ["O", 0.9861, 0.9809, 0.6335], ["O", 0.7243, 0.1136, 0.7568], ["O", 0.8179, 0.176, 0.6296], ["O", 0.4091, 0.2741, 0.7609], ["O", 0.6691, 0.5638, 0.9162], ["O", 0.4286, 0.8071, 0.7418], ["Y", 0.1804, 0.5067, 0.8058], ["Zn", 0.6103, 0.274, 0.8779], ["Y", 0.9684, 0.5653, 0.7154], ["O", 0.0366, 0.282, 0.7917], ["O", 0.0077, 0.4955, 0.6271], ["Y", 0.6642, 0.6273, 0.6998], ["O", 0.9325, 0.4019, 0.6823], ["O", 0.1047, 0.3105, 0.9596], ["Y", 0.8893, 0.3178, 0.9391], ["O", 0.359, 0.5687, 0.834], ["O", 0.0489, 0.4934, 0.8456], ["Y", 0.6755, 0.9023, 0.739], ["Y", 0.6602, 0.9949, 0.8793], ["Y", 0.8276, 0.034, 0.6599], ["Zn", 0.9986, 0.8062, 0.8556], ["Zn", 0.331, 0.0008, 0.6538], ["O", 0.4731, 0.4725, 0.9602], ["O", 0.1115, 0.1405, 0.7332], ["Y", 0.3443, 0.9024, 0.8546], ["Y", 0.6005, 0.5515, 0.8708], ["O", 0.7856, 0.3942, 0.7357], ["Y", 0.324, 0.5606, 0.7316], ["O", 0.1166, 0.6985, 0.6794], ["O", 0.5102, 0.0765, 0.8773], ["Y", 0.1484, 0.5352, 0.6621], ["O", 0.5451, 0.5725, 0.6597], ["Y", 0.34, 0.2271, 0.7156], ["O", 0.6745, 0.7182, 0.8392], ["Y", 0.8913, 0.337, 0.769], ["O", 0.8008, 0.1256, 0.9634], ["Y", 0.2586, 0.5575, 0.873], ["O", 0.0057, 0.5448, 0.7888], ["O", 0.8363, 0.6553, 0.6309], ["Zn", 0.5216, 0.7398, 0.8272], ["Y", 0.6606, 0.2014, 0.7153], ["O", 0.0014, 0.9684, 0.9615], ["Y", 0.0058, 0.7902, 0.6575], ["O", 0.8543, 0.1487, 0.9069], ["Y", 0.8653, 0.5107, 0.8284], ["Zn", 0.3688, 0.0674, 0.7642], ["O", 0.681, 0.831, 0.6913], ["Y", 0.5357, 0.2949, 0.8053], ["O", 0.3348, 0.1864, 0.6328], ["O", 0.5506, 0.6199, 0.7365], ["O", 0.6788, 0.8458, 0.9061], ["O", 0.9977, 0.5341, 0.9587], ["Y", 0.5394, 0.6689, 0.9343], ["O", 0.0691, 0.7745, 0.9145], ["O", 0.0814, 0.4551, 0.7332], ["O", 0.6655, 0.8757, 0.6293], ["Y", 0.0359, 0.2632, 0.7094], ["Y", 0.167, 0.9795, 0.9361], ["O", 0.6464, 0.5173, 0.7905], ["Y", 0.0275, 0.914, 0.732], ["O", 0.6979, 0.3362, 0.9595], ["O", 0.9406, 0.7381, 0.8136], ["O", 0.3304, 0.6636, 0.6912], ["O", 0.6697, 0.3305, 0.6292], ["Y", 0.7546, 0.7392, 0.7963], ["O", 0.3231, 0.6364, 0.6298], ["Y", 0.528, 0.377, 0.6514], ["O", 0.6353, 0.397, 0.8459], ["Y", 0.531, 0.3424, 0.936], ["O", 0.3085, 0.7608, 0.8891], ["O", 0.7995, 0.1108, 0.7019], ["O", 0.8033, 0.1273, 0.8468], ["O", 0.4539, 0.9484, 0.6697], ["Y", 0.6822, 0.0718, 0.8079], ["Y", 0.5, 0.755, 0.6604], ["Zn", 0.4937, 0.4868, 0.7675], ["O", 0.3574, 0.6677, 0.958], ["O", 0.7946, 0.3661, 0.8983], ["Y", 0.2551, 0.1839, 0.8649], ["O", 0.7476, 0.3024, 0.8048], ["Y", 0.2147, 0.3373, 0.921], ["O", 0.838, 0.8541, 0.7541], ["Zn", 0.4333, 0.8504, 0.7814], ["O", 0.554, 0.3367, 0.693], ["O", 0.8919, 0.7226, 0.6997], ["Zn", 0.8389, 0.3482, 0.6467], ["Y", 0.9541, 0.2976, 0.8717], ["O", 0.1454, 0.122, 0.908], ["O", 0.6158, 0.8486, 0.7884], ["O", 0.1687, 0.9926, 0.7719], ["Y", 0.1932, 0.2168, 0.7822], ["O", 0.4041, 0.5322, 0.8997], ["O", 0.228, 0.8513, 0.9628], ["Y", 0.872, 0.5882, 0.9113], ["O", 0.4744, 0.0537, 0.7949], ["O", 0.2807, 0.3816, 0.7042], ["Y", 0.114, 0.7757, 0.786], ["O", 0.175, 0.9576, 0.8535], ["Zn", 0.1537, 0.1291, 0.6556], ["Y", 0.1959, 0.6833, 0.933], ["O", 0.3214, 0.2362, 0.8199], ["O", 0.0951, 0.4571, 0.91], ["O", 0.3076, 0.4597, 0.7739], ["O", 0.0533, 0.2191, 0.6653], ["O", 0.5368, 0.909, 0.8399], ["O", 0.3466, 0.1679, 0.9583], ["Y", 0.8427, 0.9885, 0.9367], ["O", 0.6899, 0.8196, 0.9636], ["O", 0.2771, 0.7564, 0.8065], ["O", 0.1963, 0.0182, 0.6831]]}, "structure_after_r2scan": {"lattice_angstrom": [[9.567, 5.524, 0.0], [-9.567, 5.524, 0.0], [0.0, 0.0, 47.456]], "sites_fractional": [["Ga", 0.0001, 0.5046, 0.5902], ["Ga", 0.1663, 0.8354, 0.592], ["Ga", 0.991, 0.9903, 0.5943], ["Ga", 0.1615, 0.3305, 0.5847], ["Ga", 0.3274, 0.6667, 0.5928], ["Ga", 0.3307, 0.1675, 0.5941], ["Ga", 0.5015, 0.5055, 0.5847], ["Ga", 0.6667, 0.8401, 0.5936], ["Ga", 0.501, 0.0004, 0.5855], ["Ga", 0.672, 0.3354, 0.5925], ["Ga", 0.8328, 0.6633, 0.5939], ["Ga", 0.8319, 0.1657, 0.5927], ["N", 0.168, 0.6712, 0.5771], ["N", 0.3357, 0.0066, 0.5781], ["N", 0.163, 0.1623, 0.5792], ["N", 0.3306, 0.4993, 0.5773], ["N", 0.4957, 0.8307, 0.5776], ["N", 0.4991, 0.3346, 0.5792], ["N", 0.6674, 0.6729, 0.5785], ["N", 0.8338, 0.0015, 0.578], ["N", 0.6667, 0.1678, 0.5773], ["N", 0.831, 0.4995, 0.5769], ["N", 0.9976, 0.8314, 0.578], ["N", 0.9975, 0.333, 0.5769], ["Ga", 0.1668, 0.6678, 0.5367], ["Ga", 0.3322, 0.0002, 0.5365], ["Ga", 0.1653, 0.1632, 0.5369], ["Ga", 0.3328, 0.5013, 0.5353], ["Ga", 0.4999, 0.8318, 0.5364], ["Ga", 0.5003, 0.3316, 0.5368], ["Ga", 0.6702, 0.6704, 0.5367], ["Ga", 0.8341, 0.0005, 0.5374], ["Ga", 0.6682, 0.1681, 0.5362], ["Ga", 0.8331, 0.5008, 0.5367], ["Ga", 0.9992, 0.8327, 0.5375], ["Ga", 0.9975, 0.3332, 0.5359], ["N", 0.0, 0.5, 0.523], ["N", 0.1667, 0.8333, 0.523], ["N", 0.0, 0.0, 0.523], ["N", 0.1667, 0.3333, 0.523], ["N", 0.3333, 0.6667, 0.523], ["N", 0.3333, 0.1667, 0.523], ["N", 0.5, 0.5, 0.523], ["N", 0.6667, 0.8333, 0.523], ["N", 0.5, 0.0, 0.523], ["N", 0.6667, 0.3333, 0.523], ["N", 0.8333, 0.6667, 0.523], ["N", 0.8333, 0.1667, 0.523], ["Ga", 0.0, 0.5, 0.4818], ["Ga", 0.1667, 0.8333, 0.4818], ["Ga", 0.0, 0.0, 0.4818], ["Ga", 0.1667, 0.3333, 0.4818], ["Ga", 0.3333, 0.6667, 0.4818], ["Ga", 0.3333, 0.1667, 0.4818], ["Ga", 0.5, 0.5, 0.4818], ["Ga", 0.6667, 0.8333, 0.4818], ["Ga", 0.5, 0.0, 0.4818], ["Ga", 0.6667, 0.3333, 0.4818], ["Ga", 0.8333, 0.6667, 0.4818], ["Ga", 0.8333, 0.1667, 0.4818], ["N", 0.1667, 0.6667, 0.4683], ["N", 0.3333, 1.0, 0.4683], ["N", 0.1667, 0.1667, 0.4683], ["N", 0.3333, 0.5, 0.4683], ["N", 0.5, 0.8333, 0.4683], ["N", 0.5, 0.3333, 0.4683], ["N", 0.6667, 0.6667, 0.4683], ["N", 0.8333, 1.0, 0.4683], ["N", 0.6667, 0.1667, 0.4683], ["N", 0.8333, 0.5, 0.4683], ["N", 0.0, 0.8333, 0.4683], ["N", 1.0, 0.3333, 0.4683], ["Ga", 0.1667, 0.6667, 0.427], ["Ga", 0.3333, 1.0, 0.427], ["Ga", 0.1667, 0.1667, 0.427], ["Ga", 0.3333, 0.5, 0.427], ["Ga", 0.5, 0.8333, 0.427], ["Ga", 0.5, 0.3333, 0.427], ["Ga", 0.6667, 0.6667, 0.427], ["Ga", 0.8333, 1.0, 0.427], ["Ga", 0.6667, 0.1667, 0.427], ["Ga", 0.8333, 0.5, 0.427], ["Ga", 0.0, 0.8333, 0.427], ["Ga", 1.0, 0.3333, 0.427], ["N", 0.0, 0.5, 0.4136], ["N", 0.1667, 0.8333, 0.4136], ["N", 0.0, 0.0, 0.4136], ["N", 0.1667, 0.3333, 0.4136], ["N", 0.3333, 0.6667, 0.4136], ["N", 0.3333, 0.1667, 0.4136], ["N", 0.5, 0.5, 0.4136], ["N", 0.6667, 0.8333, 0.4136], ["N", 0.5, 0.0, 0.4136], ["N", 0.6667, 0.3333, 0.4136], ["N", 0.8333, 0.6667, 0.4136], ["N", 0.8333, 0.1667, 0.4136], ["Ga", 0.0, 0.5, 0.3723], ["Ga", 0.1667, 0.8333, 0.3723], ["Ga", 0.0, 0.0, 0.3723], ["Ga", 0.1667, 0.3333, 0.3723], ["Ga", 0.3333, 0.6667, 0.3723], ["Ga", 0.3333, 0.1667, 0.3723], ["Ga", 0.5, 0.5, 0.3723], ["Ga", 0.6667, 0.8333, 0.3723], ["Ga", 0.5, 0.0, 0.3723], ["Ga", 0.6667, 0.3333, 0.3723], ["Ga", 0.8333, 0.6667, 0.3723], ["Ga", 0.8333, 0.1667, 0.3723], ["N", 0.1667, 0.6667, 0.3588], ["N", 0.3333, 1.0, 0.3588], ["N", 0.1667, 0.1667, 0.3588], ["N", 0.3333, 0.5, 0.3588], ["N", 0.5, 0.8333, 0.3588], ["N", 0.5, 0.3333, 0.3588], ["N", 0.6667, 0.6667, 0.3588], ["N", 0.8333, 1.0, 0.3588], ["N", 0.6667, 0.1667, 0.3588], ["N", 0.8333, 0.5, 0.3588], ["N", 0.0, 0.8333, 0.3588], ["N", 1.0, 0.3333, 0.3588], ["H", 0.3333, 1.0, 0.3373], ["H", 0.1667, 0.1667, 0.3373], ["H", 0.3333, 0.5, 0.3373], ["H", 0.5, 0.8333, 0.3373], ["H", 0.6667, 0.6667, 0.3373], ["H", 0.6667, 0.1667, 0.3373], ["H", 0.8333, 0.5, 0.3373], ["H", 0.0, 0.8333, 0.3373], ["H", 1.0, 0.3333, 0.3373], ["Ga", 0.001, 0.5037, 0.9985], ["Ga", 0.1735, 0.8332, 0.9995], ["Ga", 0.0008, 0.9987, 0.9995], ["Ga", 0.1612, 0.3317, 0.9972], ["Ga", 0.3342, 0.6645, 0.9968], ["Ga", 0.3336, 0.1689, 0.997], ["Ga", 0.4946, 0.4956, 0.9993], ["Ga", 0.6723, 0.8357, 0.9997], ["Ga", 0.4996, 0.9995, 0.0063], ["Ga", 0.6671, 0.3324, 0.9998], ["Ga", 0.8338, 0.6669, 0.0068], ["Ga", 0.8341, 0.1627, 0.0004], ["N", 0.1701, 0.6659, 0.0131], ["N", 0.335, 0.0044, 0.0139], ["N", 0.1675, 0.167, 0.0124], ["N", 0.33, 0.4984, 0.0127], ["N", 0.5011, 0.8319, 0.0129], ["N", 0.4999, 0.3317, 0.013], ["N", 0.6642, 0.6638, 0.0137], ["N", 0.8365, 0.9988, 0.0145], ["N", 0.6673, 0.1662, 0.0142], ["N", 0.833, 0.4993, 0.0141], ["N", 0.0044, 0.8322, 0.0137], ["N", 0.9968, 0.335, 0.0131], ["Ga", 0.1674, 0.666, 0.0538], ["Ga", 0.3323, 0.0015, 0.055], ["Ga", 0.1674, 0.1679, 0.0535], ["Ga", 0.3317, 0.4993, 0.0536], ["Ga", 0.4994, 0.831, 0.0546], ["Ga", 0.4993, 0.3327, 0.0539], ["Ga", 0.6644, 0.6658, 0.0551], ["Ga", 0.8342, 0.0002, 0.0548], ["Ga", 0.6682, 0.1679, 0.0552], ["Ga", 0.8339, 0.4984, 0.0552], ["Ga", 0.0023, 0.8351, 0.0551], ["Ga", 0.0006, 0.334, 0.0538], ["N", 0.0, 0.5, 0.0682], ["N", 0.1667, 0.8333, 0.0682], ["N", 0.0, 0.0, 0.0682], ["N", 0.1667, 0.3333, 0.0682], ["N", 0.3333, 0.6667, 0.0682], ["N", 0.3333, 0.1667, 0.0682], ["N", 0.5, 0.5, 0.0682], ["N", 0.6667, 0.8333, 0.0682], ["N", 0.5, 0.0, 0.0682], ["N", 0.6667, 0.3333, 0.0682], ["N", 0.8333, 0.6667, 0.0682], ["N", 0.8333, 0.1667, 0.0682], ["Ga", 0.0, 0.5, 0.1095], ["Ga", 0.1667, 0.8333, 0.1095], ["Ga", 0.0, 0.0, 0.1095], ["Ga", 0.1667, 0.3333, 0.1095], ["Ga", 0.3333, 0.6667, 0.1095], ["Ga", 0.3333, 0.1667, 0.1095], ["Ga", 0.5, 0.5, 0.1095], ["Ga", 0.6667, 0.8333, 0.1095], ["Ga", 0.5, 0.0, 0.1095], ["Ga", 0.6667, 0.3333, 0.1095], ["Ga", 0.8333, 0.6667, 0.1095], ["Ga", 0.8333, 0.1667, 0.1095], ["N", 0.1667, 0.6667, 0.1229], ["N", 0.3333, 1.0, 0.1229], ["N", 0.1667, 0.1667, 0.1229], ["N", 0.3333, 0.5, 0.1229], ["N", 0.5, 0.8333, 0.1229], ["N", 0.5, 0.3333, 0.1229], ["N", 0.6667, 0.6667, 0.1229], ["N", 0.8333, 1.0, 0.1229], ["N", 0.6667, 0.1667, 0.1229], ["N", 0.8333, 0.5, 0.1229], ["N", 0.0, 0.8333, 0.1229], ["N", 1.0, 0.3333, 0.1229], ["Ga", 0.1667, 0.6667, 0.1642], ["Ga", 0.3333, 1.0, 0.1642], ["Ga", 0.1667, 0.1667, 0.1642], ["Ga", 0.3333, 0.5, 0.1642], ["Ga", 0.5, 0.8333, 0.1642], ["Ga", 0.5, 0.3333, 0.1642], ["Ga", 0.6667, 0.6667, 0.1642], ["Ga", 0.8333, 1.0, 0.1642], ["Ga", 0.6667, 0.1667, 0.1642], ["Ga", 0.8333, 0.5, 0.1642], ["Ga", 0.0, 0.8333, 0.1642], ["Ga", 1.0, 0.3333, 0.1642], ["N", 0.0, 0.5, 0.1777], ["N", 0.1667, 0.8333, 0.1777], ["N", 0.0, 0.0, 0.1777], ["N", 0.1667, 0.3333, 0.1777], ["N", 0.3333, 0.6667, 0.1777], ["N", 0.3333, 0.1667, 0.1777], ["N", 0.5, 0.5, 0.1777], ["N", 0.6667, 0.8333, 0.1777], ["N", 0.5, 0.0, 0.1777], ["N", 0.6667, 0.3333, 0.1777], ["N", 0.8333, 0.6667, 0.1777], ["N", 0.8333, 0.1667, 0.1777], ["Ga", 0.0, 0.5, 0.2189], ["Ga", 0.1667, 0.8333, 0.2189], ["Ga", 0.0, 0.0, 0.2189], ["Ga", 0.1667, 0.3333, 0.2189], ["Ga", 0.3333, 0.6667, 0.2189], ["Ga", 0.3333, 0.1667, 0.2189], ["Ga", 0.5, 0.5, 0.2189], ["Ga", 0.6667, 0.8333, 0.2189], ["Ga", 0.5, 0.0, 0.2189], ["Ga", 0.6667, 0.3333, 0.2189], ["Ga", 0.8333, 0.6667, 0.2189], ["Ga", 0.8333, 0.1667, 0.2189], ["N", 0.1667, 0.6667, 0.2324], ["N", 0.3333, 1.0, 0.2324], ["N", 0.1667, 0.1667, 0.2324], ["N", 0.3333, 0.5, 0.2324], ["N", 0.5, 0.8333, 0.2324], ["N", 0.5, 0.3333, 0.2324], ["N", 0.6667, 0.6667, 0.2324], ["N", 0.8333, 1.0, 0.2324], ["N", 0.6667, 0.1667, 0.2324], ["N", 0.8333, 0.5, 0.2324], ["N", 0.0, 0.8333, 0.2324], ["N", 1.0, 0.3333, 0.2324], ["H", 0.3333, 1.0, 0.2539], ["H", 0.1667, 0.1667, 0.2539], ["H", 0.3333, 0.5, 0.2539], ["H", 0.5, 0.8333, 0.2539], ["H", 0.6667, 0.6667, 0.2539], ["H", 0.6667, 0.1667, 0.2539], ["H", 0.8333, 0.5, 0.2539], ["H", 0.0, 0.8333, 0.2539], ["H", 1.0, 0.3333, 0.2539], ["O", 0.1828, 0.8673, 0.6291], ["Y", 0.2911, 0.8527, 0.7077], ["O", 0.3977, 0.2903, 0.8949], ["O", 0.1366, 0.3108, 0.87], ["O", 0.0933, 0.7667, 0.7382], ["O", 0.3967, 0.0703, 0.7265], ["O", 0.8235, 0.6326, 0.8647], ["O", 0.9788, 0.9737, 0.6326], ["O", 0.6908, 0.1105, 0.7567], ["O", 0.8232, 0.1791, 0.63], ["O", 0.3769, 0.2679, 0.761], ["O", 0.6445, 0.5679, 0.9135], ["O", 0.4038, 0.8086, 0.7422], ["Y", 0.1477, 0.5022, 0.8054], ["Zn", 0.5641, 0.2634, 0.8779], ["Y", 0.9525, 0.5631, 0.7148], ["O", 0.0025, 0.2766, 0.7915], ["O", 0.0049, 0.499, 0.6272], ["Y", 0.6503, 0.6322, 0.7028], ["O", 0.9417, 0.4037, 0.6823], ["O", 0.1275, 0.3201, 0.96], ["Y", 0.8561, 0.3198, 0.9376], ["O", 0.3257, 0.5661, 0.8341], ["O", 0.0109, 0.4833, 0.8455], ["Y", 0.6492, 0.9023, 0.7394], ["Y", 0.6278, 0.9909, 0.8796], ["Y", 0.8128, 0.0314, 0.6619], ["Zn", 0.9608, 0.8053, 0.8506], ["Zn", 0.3257, 0.005, 0.654], ["O", 0.4861, 0.4868, 0.9611], ["O", 0.0881, 0.1391, 0.7335], ["Y", 0.3113, 0.8944, 0.8536], ["Y", 0.5638, 0.5509, 0.8695], ["O", 0.7637, 0.3894, 0.7328], ["Y", 0.302, 0.5644, 0.733], ["O", 0.1022, 0.6994, 0.6799], ["O", 0.4703, 0.0674, 0.8782], ["Y", 0.1486, 0.5479, 0.6624], ["O", 0.5353, 0.5737, 0.6623], ["Y", 0.312, 0.2257, 0.7153], ["O", 0.6429, 0.7148, 0.8378], ["Y", 0.8591, 0.3333, 0.7685], ["O", 0.8115, 0.1385, 0.9628], ["Y", 0.2256, 0.5543, 0.8732], ["O", 0.9706, 0.5395, 0.7891], ["O", 0.8218, 0.6484, 0.6311], ["Zn", 0.4888, 0.7371, 0.8262], ["Y", 0.6263, 0.1899, 0.7151], ["O", 0.9927, 0.9695, 0.9618], ["Y", 0.9926, 0.7894, 0.6577], ["O", 0.8164, 0.1496, 0.9057], ["Y", 0.8283, 0.5032, 0.8267], ["Zn", 0.335, 0.0623, 0.7648], ["O", 0.6681, 0.8338, 0.6929], ["Y", 0.4986, 0.2845, 0.806], ["O", 0.3312, 0.1872, 0.6332], ["O", 0.5289, 0.6213, 0.7388], ["O", 0.6622, 0.8512, 0.9056], ["O", 0.9895, 0.5251, 0.9605], ["Y", 0.5277, 0.6742, 0.934], ["O", 0.0439, 0.7691, 0.9173], ["O", 0.0615, 0.4595, 0.7357], ["O", 0.6561, 0.8756, 0.6299], ["Y", 0.015, 0.2675, 0.7099], ["Y", 0.1551, 0.9821, 0.9353], ["O", 0.6162, 0.507, 0.7913], ["Y", 0.0041, 0.9125, 0.7318], ["O", 0.6811, 0.3322, 0.9617], ["O", 0.9056, 0.7357, 0.8114], ["O", 0.3216, 0.6719, 0.6919], ["O", 0.667, 0.3282, 0.6305], ["Y", 0.7176, 0.7312, 0.7944], ["O", 0.3227, 0.6393, 0.6299], ["Y", 0.5265, 0.3826, 0.652], ["O", 0.5925, 0.3874, 0.8467], ["Y", 0.5262, 0.3475, 0.9356], ["O", 0.2779, 0.7576, 0.8888], ["O", 0.7762, 0.1151, 0.7016], ["O", 0.7744, 0.115, 0.8464], ["O", 0.4494, 0.9593, 0.672], ["Y", 0.6527, 0.0679, 0.8079], ["Y", 0.4928, 0.7573, 0.6618], ["Zn", 0.4626, 0.4768, 0.768], ["O", 0.3473, 0.6732, 0.9583], ["O", 0.733, 0.3621, 0.9033], ["Y", 0.2195, 0.1713, 0.8644], ["O", 0.7136, 0.2954, 0.805], ["Y", 0.2018, 0.3324, 0.9192], ["O", 0.8104, 0.8489, 0.7527], ["Zn", 0.4028, 0.8509, 0.7816], ["O", 0.5271, 0.3273, 0.6932], ["O", 0.8753, 0.7209, 0.6991], ["Zn", 0.8408, 0.3489, 0.6472], ["Y", 0.9316, 0.285, 0.87], ["O", 0.0906, 0.1047, 0.9086], ["O", 0.5877, 0.8483, 0.788], ["O", 0.1347, 0.9865, 0.7725], ["Y", 0.1594, 0.2117, 0.7817], ["O", 0.3808, 0.5396, 0.8993], ["O", 0.2155, 0.8535, 0.9626], ["Y", 0.8475, 0.5948, 0.9069], ["O", 0.4398, 0.0486, 0.7961], ["O", 0.2553, 0.3861, 0.7053], ["Y", 0.0828, 0.7698, 0.7852], ["O", 0.1414, 0.9482, 0.854], ["Zn", 0.1426, 0.1181, 0.6548], ["Y", 0.1739, 0.6782, 0.9339], ["O", 0.2846, 0.2261, 0.82], ["O", 0.0615, 0.4488, 0.909], ["O", 0.2783, 0.455, 0.7745], ["O", 0.0327, 0.1875, 0.6693], ["O", 0.5059, 0.9067, 0.8399], ["O", 0.3395, 0.1704, 0.9581], ["Y", 0.8417, 0.998, 0.9337], ["O", 0.6865, 0.8284, 0.9623], ["O", 0.2443, 0.7514, 0.8066], ["O", 0.1819, 0.0092, 0.6834]]}, "definitions": "The barrier for holes is the channel's valence edge less the insulator's, and that for electrons is the insulator's conduction edge less the channel's. By our own rule, the glass's valence edge passes over one filled level for every 20 anions, which in oxides usually puts it 0.2 to 0.7 eV under the highest, and with nitrogen can put it further. Its conduction edge passes over up to as many empty levels that are spread over fewer than ten atoms.", "run_times": ["r²SCAN and HSE06 on the channel's crystal (4 atoms): 11 s on 16 vCPUs (Intel Xeon).", "melt, quench and vibrations of the glass with PET-MAD, 6 runs (108 atoms): 1,676 to 2,705 s each on 4 vCPUs (AMD EPYC).", "r²SCAN relaxation of the glass in the DFT code, 6 runs (108 atoms): 111 to 340 s each on 16 vCPUs (Intel Xeon).", "levels of the glass in the DFT code, once with HSE06 and twice with dielectric-dependent PBE0, 6 runs (108 atoms): 413 to 805 s each on 16 vCPUs (Intel Xeon).", "melt and quench of the insulator on the channel with PET-MAD, 10 runs (285 atoms): 758 to 1,518 s each on 16 vCPUs (AMD EPYC, Intel Xeon).", "r²SCAN relaxation of the stack in the DFT code, 10 runs (375 atoms): 410 to 1,072 s each on 16 vCPUs (Intel Xeon)."]}